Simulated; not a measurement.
{"formula": "BaMoO4", "space_group": "I4_1/a", "property": "the gap in a hybrid that is tuned to an exact condition in this crystal", "method": {"name": "an optimally tuned hybrid, starting from the crystal as relaxed in r²SCAN", "program": "Our DFT code; Quantum ESPRESSO 7.5 and the patched development version 8.0dev_s227 for the tuning; Wannier90 4.0.3", "run_in": "an optimally tuned hybrid with spin–orbit coupling", "in_general": "It is a PBE-based variant of Wing et al.'s hybrid (arXiv:2012.03278). Exact exchange has a share 1/ε∞ at long range. At short range it is tuned until removing an electron from a valence Wannier function costs its level's depth. Elements beyond Ni bring spin–orbit coupling. On 16 simple solids' measured cells, ours missed measured gaps by 0.13 eV on average, 0.4 at worst, allowing for omitted zero-point motion. Quantum ESPRESSO gives the energies, Wannier90 the function, pydefect the images' term and our DFT code the bands. Our own scripts find the share and the function's level and spread, and take spin–orbit coupling and off-mesh edges from a simpler hybrid.", "caveats": ["With r²SCAN's permittivity in place of a hybrid's, this version's gaps lay 0.1 eV under the published method's on average in 16 solids, and 0.3 eV under at most."]}, "notes": ["The crystal as relaxed in r²SCAN was calculated, with no atom moved, in a hybrid based on PBE whose share of exact exchange changes smoothly with the distance between electrons, from one value to another, and is half-way at 1.3 Å. That distance, set by a range parameter of 0.2 per bohr, is held fixed. Quantum ESPRESSO and Wannier90 tuned the share, and our DFT code gave the bands.", "This is the gap of a rigid lattice. Zero-point motion narrows MgO's by 0.5 eV and LiF's by 1.2 (Miglio et al., arXiv:2011.12765; Engel et al., arXiv:2205.04265)."], "structure": {"origin_choice": 2, "cell": {"a": 5.615, "c": 12.761}, "sites": [["Ba", "4a", 0, 0.25, 0.125], ["Mo", "4b", 0, 0.25, 0.625], ["O", "16f", 0.1209, 0.0177, 0.7025]], "relaxed_in": "r²SCAN", "starting_structure": "a measured one from the Crystallography Open Database"}, "values": {"band_gap_by_the_optimally_tuned_hybrid_in_eV": 6.62, "excess_of_the_least_direct_gap_over_the_band_gap_by_the_optimally_tuned_hybrid_in_eV": 0, "tuned_share_of_exact_exchange_at_short_range_in_%": 26, "spread_of_the_Wannier_function_that_it's_tuned_on_in_Å²": 3.74}, "notes_on_the_results": {"notes": ["At long range the share is 29.6%, the inverse of the electronic permittivity, which by perturbation theory in r²SCAN is 3.38, the mean of the principal values 3.36, 3.38 and 3.38.", "The share at short range was tuned on a Wannier function of the topmost isolated valence bands (7 per formula unit). Of the functions nearest to Mo, which make up 98% of the levels near the valence top, it had the highest mean level in a first trial. Its centre is 1.02 Å from Mo and 1.14 Å from O, and its spread is 3.74 Å².", "In exact theory, taking an electron out of the highest filled level costs just that level's depth. A solid's bands are too spread out to show whether a hybrid obeys this, so it is asked of the function. In a cell of 60 atoms, with 0.61 eV added for the hole's periodic images, taking the electron out cost 0.17 eV more than the depth at a share of 20%, and 0.17 eV less than the depth at a share of 32%. A straight line through those gives the tuned share, 26.0%. An error of a tenth in the images' term would move that by 2.2 points.", "Band gap in the tuned hybrid, with spin–orbit coupling: 6.62 eV, direct, at Γ. Without the coupling the band gap is 6.63 eV."]}, "run_times": {"this_calculation": ["Our DFT code, r²SCAN DFPT permittivity and Born charges with their ground state (12 atoms, 4×4×4 k-mesh): 48 s on 16 vCPUs (Intel Xeon).", "pydefect, image-charge correction: 2 s on 4 vCPUs (AMD EPYC).", "Our DFT code, PBE-based global hybrid single point with band energies (12 atoms, 32 k-points, bands at 3 k-points): 31 s on 16 vCPUs (Intel Xeon).", "Our DFT code, range-separated hybrid single point (12 atoms, 32 k-points): 34 s on 16 vCPUs (Intel Xeon).", "Our DFT code, r²SCAN+SOC single point with band energies (12 atoms, 32 k-points, with a search for the band edges over many further k-points): 50 s on 16 vCPUs (Intel Xeon).", "Our DFT code, PBE-based global hybrid+SOC single point (12 atoms, 32 k-points): 3.6 min on 16 vCPUs (Intel Xeon)."]}}